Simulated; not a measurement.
{"formula": "ZnGeAs2", "space_group": "I-42d", "property": "elastic stiffness", "method": {"name": "r²SCAN, from the stresses under strains of about 1% with the atoms relaxed, at 0 K", "program": "dft", "known_error": "In our tests of r²SCAN on semiconductors and insulators without moments, the bulk modulus was typically 6% from the measured one (167 crystals), and the shear modulus 4%, mostly too high (57)."}, "notes": ["The constants are the independent ones, in Voigt's notation, with x along a and y in the plane of a and b.", "The first three moduli are a polycrystal's, as Hill's means of Reuss's and Voigt's bounds, and they give the sound speeds and the Debye temperature. The hydrostatic bulk modulus is a single crystal's, in the limit of zero pressure. The minimum conductivity is Cahill's estimate of what vibrations alone would carry in the same solid fully disordered, at high temperature, and isn't the crystal's.", "An elastically stable crystal can still have unstable vibrations."], "caution": "The crystal's structure or ground state is in some doubt; see the notes after the results.", "structure": {"cell": {"a": 5.672, "c": 11.203}, "sites": [["Zn", "4a", 0, 0, 0], ["Ge", "4b", 0, 0, 0.5], ["As", "8d", 0.2509, 0.25, 0.125]], "relaxed_in": "r²SCAN", "starting_structure": "a measured one from the Crystallography Open Database"}, "values": {"bulk_modulus_GPa": 69.8, "shear_modulus_GPa": 44.0, "young_modulus_GPa": 109, "poisson_ratio": 0.24, "elastically_stable": true, "elastic_constants_GPa": {"C11": 110, "C12": 49.1, "C13": 50.0, "C33": 110, "C44": 57.1, "C66": 55.9}, "density_g_per_cm3": 5.3, "hydrostatic_bulk_modulus_GPa": 69.8, "bulk_modulus_bounds_GPa": [69.8, 69.8], "shear_modulus_bounds_GPa": [41.9, 46.1], "universal_anisotropy_index": 0.5, "bulk_over_shear_modulus": 1.59, "young_moduli_along_x_y_z_GPa": [79.6, 79.6, 78.1], "linear_compressibilities_along_x_y_z_per_TPa": [4.78, 4.78, 4.77], "longitudinal_sound_speed_km_per_s": 4.92, "transverse_sound_speed_km_per_s": 2.88, "mean_sound_speed_km_per_s": 3.19, "debye_temperature_K": 337, "minimum_lattice_thermal_conductivity_W_per_m_K": 0.75}, "measured": ["Measured: Debye temperature 263 K (from elastic constants).", "Measured: density 5.26 g/cm³ (298 K, pycnometry).", "Measured: density 5.32 g/cm³ (chalcopyrite).", "Measured: transverse speed of sound 2.73 km/s."], "ground_state": {"method": "r²SCAN", "program": "dft", "energy_above_hull_meV_per_atom": 0, "magnetic_order": "none"}, "notes_on_the_results": {"notes": ["The remaining notes are on the crystal's structure and ground state.", "Only estimates put some other structures of this formula higher, so one may still be lower. They rest partly on a stored DFT result in the DFT code's r²SCAN+rVV10, shifted by a fit to the scale of the DFT code's r²SCAN, and partly on a structure that a learned potential relaxed, and DFT didn't.", "At its size, the gap in r²SCAN is typically 20 to 40% too narrow, by our tests, and can be under half the real one."]}, "run_times": {"this_property": ["r²SCAN relaxation in a fixed cell for the elastic constants, 4 runs (8 atoms, 288 k-points): from 37 s (5 steps) to 65 s (4 steps) on 16 vCPUs, summing to 3.2 min."]}}